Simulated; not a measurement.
{"formula": "AuBr", "space_group": "I4_1/amd", "property": "refractive index and optical absorption", "method": {"name": "r²SCAN+rVV10 by independent particles, moved to HSE06's gap, without excitons, local fields, phonons or spin–orbit coupling", "program": "dft", "known_error": "In our tests on 54 crystals with direct gaps over 1.2 eV, it missed the refractive index measured below the gap by 3% on average, while Abbe numbers were about a quarter too high, and absorption near the edge was often only half the measured."}, "notes": ["Local fields would lower the index and the absorption most for light polarised perpendicular to its chains. If p, d or f levels of Au form a band edge, spin–orbit coupling mixes them, which can shrink the spread between polarisations.", "The onsets share the error of HSE06's gap. In our tests on 150 semiconductors to which it gave 1 to 4 eV, HSE06 missed the measured gap by 0.3 eV on average, and was up to about 1 eV too narrow in ionic ones.", "The remaining notes are on the crystal's structure and ground state.", "A real form can lie above another if it is made at high pressure or temperature. DFT can also misrank two forms, as r²SCAN puts rutile above anatase, and hcp Co above bcc.", "In our tests on compounds of Rh, Ir, Pd, Pt or Au with oxygen or a halogen, the gap in r²SCAN+rVV10 was typically 30 to 50% narrower than HSE06's, which may itself be too wide.", "With spin–orbit coupling a gap in r²SCAN+rVV10 is usually too narrow, so it needn't be nearer the real one than the gap without."], "caution": "Some of these results are doubtful; see the notes after them.", "structure": {"origin_choice": 2, "cell": {"a": 6.946, "c": 9.143}, "sites": [["Au", "8c", 0, 0, 0], ["Br", "8e", 0, 0.25, 0.1848]], "relaxed_in": "r²SCAN+rVV10", "starting_structure": "a measured one from the Crystallography Open Database"}, "values": {"refractive_index_at_long_wavelengths": 2.36, "electronic_permittivity": 5.58, "refractive_index_at_589_nm": 2.52, "refractive_index_at_589_nm_by_polarisation": {"across c": 2.47, "along c": 2.63}, "birefringence_at_long_wavelengths": 0.109, "birefringence_at_589_nm": 0.158, "abbe_number": null, "onset_of_direct_absorption_at_1_per_μm_eV": 2.52, "onset_above_band_gap_eV": 0.07, "onset_of_direct_absorption_at_10_per_μm_eV": 3.5, "direct_absorption_at_589_nm_per_μm": 0, "efficiency_of_an_ideal_solar_cell_0.5_μm_thick_by_direct_absorption_percent": 11.2}, "ground_state": {"method": "r²SCAN+rVV10", "program": "dft", "energy_above_hull_meV_per_atom": 34, "magnetic_order": "none"}, "notes_on_the_results": {"notes": ["Every transition is moved up by 0.43 eV, which makes the least direct gap 2.45 eV, as in HSE06. That is also its band gap.", "The transition across r²SCAN+rVV10's least direct gap, at Γ, is allowed: its Kane energy 2|p|²/m is 4.17 eV, as a mean over polarisations (0.00 across c and 13 along c).", "Some polarisation reaches 1 per μm at 2.46 eV, and at 3.00 eV all of them do, a spread of 0.54 eV. By axis, it is first reached at 3.00 eV across c and 2.46 eV along c.", "Up to 9 eV, the mean ε₂, smoothed by 0.1 eV, has peaks of 5.0 at 4.1 eV, 8.4 at 5.5 eV and 7.0 at 7.8 eV.", "The mean index rises by 0.1752 from 656 to 486 nm, for an Abbe number of 8.7, which doesn't count, since the crystal absorbs at or near those wavelengths.", "Sunlight (AM1.5G) offers 6.8 mA/cm² above the band gap of 2.45 eV, of which a film 500 nm thick on a mirror, with no reflection at its front, absorbs 5.7. With only the radiative loss of a perfect absorber with that gap, a film's efficiency would be 11.2%.", "Spin–orbit coupling, which is left out, narrows the least direct gap by 0.32 eV, and may move the onsets by as much. A solar cell's efficiency could be far from this one.", "The remaining notes are on the crystal's structure and ground state.", "Another structure of this formula, a measured one (COD 1510610) in space group P4_2/ncm, lies 25 meV per atom below the crystal."]}, "run_times": {"this_property": ["HSE06 single point with band energies (8 atoms, 75 k-points, bands at 4 k-points): 19 s on 16 vCPUs (AMD EPYC).", "r²SCAN+rVV10 single point with independent-particle optics (8 atoms, 75 k-points, 92 bands, k·p interpolation between the k-points): 30 s on 4 vCPUs (AMD EPYC).", "r²SCAN+rVV10 single point with independent-particle optics (8 atoms, 75 k-points, 1 k-point for the optics, 16 empty bands): 13 s on 4 vCPUs (AMD EPYC).", "Together these used 7.9 vCPU-minutes."]}}